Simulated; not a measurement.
{"formula": "VB2O4", "space_group": "C2/c", "property": "magnetic ordering temperature, exchange couplings and magnons", "method": {"name": "r²SCAN+U (U = 1 eV on V) fit to collinear orders' energies, with a classical Monte Carlo", "program": "The DFT code and UppASD 6.0.2", "known_error": "On oxides and fluorides with a U it was mostly too low, and came within a quarter of the measured ordering temperature for 7 of 9 in our first test but only 1 of 11 in a second, where it gave 0.1 to 2 times the measured one, and it was far too high for a ferromagnetic iodide."}, "notes": ["The couplings are from the energies of collinear orders, with the relaxed crystal held. 16 runs were made, in cells of up to 28 atoms. The k-meshes have 40 to 80 points.", "The magnons are from linear spin-wave theory without anisotropy.", "The Curie–Weiss temperature is much rougher than an ordering temperature, and can have the wrong sign where couplings compete.", "A coupling's neighbours are the number of such pairs that an atom of its first site has, on average.", "With the same couplings, quantum spins S would have mean-field and Curie–Weiss temperatures (S + 1)/S times as large as these classical ones.", "With a U the couplings and magnons may still be too strong. Classical spins order too low, which can hide that in the temperature.", "The remaining notes are on the crystal's structure and ground state.", "In our tests on oxides, the gap in r²SCAN with a U missed measured ones by 0.5 eV on average, and was about as often too wide as too narrow.", "r²SCAN+U can choose the wrong magnetic order, or give one to a crystal that really has none."], "caution": "Some of these results are doubtful; see the notes after them.", "values": {"neel_temperature_K": 157, "mean_field_temperature_K": 1180, "curie_weiss_temperature_K": -1200, "model_keeps_the_order": true, "magnon_bandwidth_meV": 202, "fastest_magnon_speed_km_per_s": 68, "slowest_magnon_speed_km_per_s": 10.0, "mean_spins_with_what_they_induce_μB": {"V": 3.0}, "chief_couplings": [{"pair": "V–V", "distance_Å": 2.72, "neighbours": 2, "spins": "opposed", "J_meV": -152.5}, {"pair": "V–V", "distance_Å": 4.44, "neighbours": 2, "spins": "parallel", "J_meV": -1.2}, {"pair": "V–V", "distance_Å": 4.58, "neighbours": 2, "spins": "opposed", "J_meV": -0.34}, {"pair": "V–V", "distance_Å": 4.75, "neighbours": 2, "spins": "parallel", "J_meV": 0.07}, {"pair": "V–V", "distance_Å": 5.54, "neighbours": 4, "spins": "opposed", "J_meV": -0.41}, {"pair": "V–V", "distance_Å": 5.57, "neighbours": 2, "spins": "parallel", "J_meV": -0.11}, {"pair": "V–V", "distance_Å": 6.01, "neighbours": 2, "spins": "parallel", "J_meV": 0.24}]}, "structure": {"cell": {"a": 9.576, "b": 5.574, "c": 4.443, "beta": 108.67}, "sites": [["V", "4e", 0, 0.1413, 0.25], ["B", "8f", 0.1864, 0.3928, 0.8752], ["O", "8f", 0.1389, 0.4128, 0.5334], ["O", "8f", 0.1481, 0.1508, 0.9797]], "relaxed_in": "r²SCAN+U (U = 1 eV on V)", "starting_structure": "a calculated one from the Open Quantum Materials Database"}, "ground_state": {"method": "r²SCAN+U", "program": "dft", "energy_above_hull_meV_per_atom": 0, "magnetic_order": "antiferromagnetic"}, "notes_on_the_results": {"notes": ["They are fitted to E = −Σ J e·e over pairs of unit vectors, so a positive J favours parallel spins. There are 7 couplings, out to 6.0 Å, which take in those of longer bonds. The fit misses the energies by 0.07 meV per spin, where those energies span 310 meV per spin.", "All of one atom's couplings add up to: V +305 meV. In such a sum each counts as positive where it favours this order. In the model, parallel spins lie 307 meV per spin above this order, with the structure held.", "In the model this order is stable against every small turn, so no spiral, canting or other order lies lower.", "In one direction its order has next to no stiffness, since its layers or chains are hardly coupled or since couplings cancel, and a lone layer or chain of such spins never quite orders. So the Monte Carlo's figure is only an estimate: the temperature at which the order spreads across the finite sample that was simulated, or across one of its layers. Whether and where the real crystal orders would depend on its anisotropy and on quantum fluctuations, which are left out."]}, "run_times": {"this_property": ["r²SCAN+U single point, 5 runs (spin-polarised): from 12 s (14 atoms, 80 k-points) to 28 s (28 atoms, 40 k-points) on 4 vCPUs (AMD EPYC), summing to 89 s.", "r²SCAN+U single point, 11 runs (28 atoms, spin-polarised): from 6 s to 15 s (both of those: 40 k-points) on 16 vCPUs (AMD EPYC), summing to 98 s.", "UppASD, classical Heisenberg Monte Carlo temperature scan with the model's ground state and spin waves (4 spins and 32 couplings per cell, supercells of some thousands of spins): 14 s on 16 vCPUs (Intel Xeon).", "Together these used 36 vCPU-minutes."]}}